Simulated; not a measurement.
{"material": "amorphous Nb₀.₈Zr₀.₂O₂.₄ on GaN", "family": "amorphous insulators on GaN and silicon carbide", "design": {"channel": "GaN", "host": "Nb", "guest": "Zr", "share": 0.2, "nitrogen": 0}, "what": "one cell of amorphous Nb₀.₈Zr₀.₂O₂.₄", "formula": "Nb24Zr6O72", "method": "Quenched from the melt with the learned potential PET-MAD, which also gave the vibrations, and relaxed with its cell in r²SCAN (our DFT code). The gap with vibrations is from one snapshot, so its difference from the gap at rest is noisy. A gap is at Γ. It passes over one filled level for every 20 anions, and up to as many empty ones that are spread over fewer than ten atoms. Our DFT code is version 0.2.0, and VASP is version 6.6.1, in our patched build r10. PET-MAD gives forces in two ways, as the gradient of its energy and by a quicker direct prediction, which needn't agree with it. This cell was quenched with the gradient, and the glasses in the method's own check against measurements with the direct forces. The optical permittivity is from r²SCAN in VASP.", "check_against_measurements": {"summary": "Barriers for holes were compared with 18 photoemission values from three groups, mostly of simple oxides on GaN. A change of insulator within one group's values was 0.63 eV off, against 1.03 eV for predicting no change, but among the metal oxides alone it was hardly better than predicting no change. Barriers for electrons failed the same check (1.6 eV off, no better than no change), and oxynitrides, the interface's own dipole and the other properties are unchecked.", "properties": {"barrier for holes": {"bar": "missed, with an error in a change of 0.63 eV, where 0.5 was allowed and predicting no change gives 1.03", "least_change_taken_as_resolved": "0.65 eV"}}, "failed": {"barrier for electrons": "an error in a change of 1.63 eV, against a bar of 0.50 and 1.60 for predicting no change"}}, "known_limit": "Against 12 measured cases on GaN and SiC, ten of this method's conduction edges were within about 0.8 eV, as often high as low. MgO's was about 3 eV too low, and that of an oxide of Al and Ti 1.5 eV too high. So a change in the barrier for electrons between insulators was no better than predicting none.", "caveats": ["By our own rule, a cell is partly crystallised if its cations' strongest Bragg peak is over half a perfect crystal's. Glassy ones have 0.15 to 0.4 of it, and some lie between.", "The hybrid's gaps of these glasses can miss those of real films by about 2 eV either way. Silica's is 9.9 eV against a measured 8.9 (Afanas'ev and Stesmans, 2000), and MgO's barriers on GaN are 2.3 eV for holes and 0.1 for electrons, against a measured 1.2 and 2.8 (Supardan and colleagues, 2019)."], "quench_ps": 14.4, "partly_crystallised": false, "density_g_cm3": 4.114, "optical_permittivity_zz": 4.219, "gap_ev": {"r2scan": 3.666, "hse06": 4.702, "dielectric_dependent_pbe0": 5.348, "dielectric_dependent_pbe0_with_vibrations": 5.06}, "cations": {"Nb": {"anions_around": 5.25, "median_bond_angstrom": 1.921}, "Zr": {"anions_around": 5.833, "median_bond_angstrom": 2.076}}, "largest_force_left_ev_angstrom": 0.053, "structure_from_learned_potential": {"lattice_angstrom": [[11.759, 0.0, 0.0], [0.0, 11.759, 0.0], [0.0, 0.0, 11.759]], "sites_fractional": [["Nb", 0.813, 0.351, 0.8929], ["O", 0.8611, 0.91, 0.6701], ["Nb", 0.0769, 0.3345, 0.7098], ["O", 0.726, 0.6759, 0.1646], ["Zr", 0.6318, 0.6962, 0.8559], ["O", 0.8972, 0.0272, 0.9051], ["O", 0.9625, 0.3733, 0.8068], ["Nb", 0.4336, 0.1676, 0.3142], ["O", 0.9229, 0.7714, 0.8488], ["O", 0.808, 0.8802, 0.3658], ["O", 0.23, 0.6301, 0.9119], ["Nb", 0.5519, 0.171, 0.9372], ["O", 0.651, 0.0123, 0.4733], ["O", 0.9924, 0.5892, 0.9647], ["O", 0.9551, 0.7302, 0.1275], ["Nb", 0.3908, 0.7293, 0.4621], ["Zr", 0.0963, 0.6218, 0.5606], ["Nb", 0.4947, 0.52, 0.6473], ["Nb", 0.959, 0.8876, 0.4239], ["Nb", 0.849, 0.6135, 0.0757], ["O", 0.4101, 0.3855, 0.6327], ["O", 0.1191, 0.4665, 0.6304], ["O", 0.4179, 0.6487, 0.6158], ["O", 0.6466, 0.9126, 0.2115], ["O", 0.9798, 0.0367, 0.4631], ["O", 0.7599, 0.6415, 0.9457], ["O", 0.8744, 0.2274, 0.9683], ["O", 0.5426, 0.7277, 0.3867], ["O", 0.4044, 0.014, 0.2827], ["Nb", 0.9667, 0.2133, 0.4264], ["O", 0.2347, 0.6941, 0.5072], ["O", 0.2941, 0.1867, 0.2166], ["Zr", 0.6912, 0.7501, 0.3106], ["Nb", 0.1647, 0.2636, 0.1995], ["O", 0.3191, 0.9346, 0.7689], ["O", 0.1938, 0.971, 0.1651], ["O", 0.5373, 0.062, 0.6654], ["Nb", 0.346, 0.4677, 0.2815], ["Nb", 0.0788, 0.8364, 0.1351], ["O", 0.4081, 0.1789, 0.4648], ["Nb", 0.3623, 0.5806, 0.9852], ["O", 0.8847, 0.5158, 0.2041], ["O", 0.2227, 0.7609, 0.1534], ["Nb", 0.2033, 0.0542, 0.7685], ["O", 0.3277, 0.8112, 0.343], ["O", 0.0446, 0.1864, 0.1138], ["O", 0.4377, 0.8798, 0.0917], ["O", 0.2791, 0.1345, 0.6561], ["O", 0.0752, 0.6945, 0.7242], ["Nb", 0.8937, 0.5046, 0.3629], ["O", 0.5634, 0.5495, 0.7835], ["O", 0.0186, 0.2703, 0.5604], ["O", 0.9783, 0.9618, 0.0982], ["O", 0.8104, 0.4493, 0.0072], ["O", 0.0293, 0.5632, 0.4089], ["Zr", 0.3075, 0.2825, 0.9296], ["O", 0.4379, 0.3442, 0.2876], ["O", 0.4829, 0.6716, 0.9535], ["O", 0.5891, 0.1583, 0.2867], ["Nb", 0.9177, 0.1052, 0.0731], ["Nb", 0.7718, 0.5232, 0.6218], ["O", 0.9925, 0.7828, 0.5392], ["O", 0.5112, 0.0144, 0.9109], ["O", 0.926, 0.3397, 0.3398], ["O", 0.8107, 0.1267, 0.6874], ["O", 0.1083, 0.8227, 0.9711], ["O", 0.7644, 0.4285, 0.7429], ["O", 0.6537, 0.088, 0.0488], ["Nb", 0.9001, 0.7558, 0.6981], ["O", 0.1986, 0.4038, 0.285], ["Nb", 0.4614, 0.9238, 0.6957], ["Nb", 0.7, 0.1292, 0.5691], ["O", 0.2114, 0.3338, 0.0605], ["Nb", 0.9352, 0.0348, 0.7585], ["O", 0.3862, 0.4438, 0.9207], ["Nb", 0.0768, 0.6932, 0.8886], ["O", 0.6213, 0.5295, 0.5534], ["O", 0.0512, 0.1575, 0.7482], ["O", 0.7486, 0.687, 0.7072], ["Zr", 0.4365, 0.2177, 0.6372], ["O", 0.9164, 0.5994, 0.62], ["O", 0.7908, 0.631, 0.3871], ["Zr", 0.7104, 0.0436, 0.3105], ["O", 0.7981, 0.1667, 0.4418], ["O", 0.6676, 0.2749, 0.8888], ["O", 0.0509, 0.8494, 0.3064], ["O", 0.0775, 0.9498, 0.7466], ["O", 0.6061, 0.2516, 0.5846], ["O", 0.4439, 0.2221, 0.8148], ["O", 0.5564, 0.8202, 0.7559], ["Nb", 0.5847, 0.9393, 0.0474], ["O", 0.2337, 0.1207, 0.9056], ["O", 0.4234, 0.865, 0.5537], ["Nb", 0.321, 0.8914, 0.2022], ["O", 0.6614, 0.8397, 0.9643], ["O", 0.3652, 0.5505, 0.1452], ["O", 0.3816, 0.561, 0.3986], ["O", 0.0944, 0.1918, 0.337], ["O", 0.4485, 0.2302, 0.0351], ["O", 0.2071, 0.3271, 0.7961], ["O", 0.8354, 0.1086, 0.2084], ["O", 0.8234, 0.4345, 0.5031]]}, "structure_after_r2scan": {"lattice_angstrom": [[11.956, -0.668, 0.045], [-0.668, 11.932, 0.093], [0.045, 0.093, 11.154]], "sites_fractional": [["Nb", 0.8212, 0.3536, 0.9041], ["O", 0.8761, 0.8949, 0.6441], ["Nb", 0.0721, 0.3463, 0.7159], ["O", 0.7244, 0.6877, 0.1812], ["Zr", 0.6427, 0.7009, 0.8465], ["O", 0.8803, 0.0234, 0.8967], ["O", 0.9726, 0.392, 0.8285], ["Nb", 0.4441, 0.1834, 0.2742], ["O", 0.937, 0.7686, 0.8552], ["O", 0.8106, 0.8917, 0.3929], ["O", 0.2193, 0.6139, 0.9097], ["Nb", 0.5496, 0.162, 0.9456], ["O", 0.6214, 0.0176, 0.4351], ["O", 0.986, 0.5985, 0.9966], ["O", 0.9478, 0.7441, 0.1516], ["Nb", 0.4004, 0.7277, 0.4746], ["Zr", 0.0971, 0.627, 0.5596], ["Nb", 0.4811, 0.4935, 0.6673], ["Nb", 0.9509, 0.9146, 0.463], ["Nb", 0.8382, 0.6218, 0.0909], ["O", 0.4046, 0.3529, 0.6235], ["O", 0.1284, 0.4833, 0.6438], ["O", 0.4139, 0.6132, 0.6204], ["O", 0.6407, 0.9036, 0.2178], ["O", 0.976, 0.0626, 0.5104], ["O", 0.7535, 0.6461, 0.9546], ["O", 0.8689, 0.2284, 0.9827], ["O", 0.5541, 0.7285, 0.4192], ["O", 0.4344, 0.0322, 0.2216], ["Nb", 0.9548, 0.2312, 0.4206], ["O", 0.2422, 0.6903, 0.4988], ["O", 0.2807, 0.1829, 0.2218], ["Zr", 0.6992, 0.7597, 0.3341], ["Nb", 0.1714, 0.2656, 0.1842], ["O", 0.3216, 0.9023, 0.8039], ["O", 0.2128, 0.974, 0.1659], ["O", 0.533, 0.0506, 0.6553], ["Nb", 0.3534, 0.4749, 0.2569], ["Nb", 0.0736, 0.8551, 0.165], ["O", 0.4121, 0.1652, 0.4346], ["Nb", 0.3588, 0.5708, 0.944], ["O", 0.8373, 0.5176, 0.2221], ["O", 0.1991, 0.7678, 0.2062], ["Nb", 0.2225, 0.013, 0.7863], ["O", 0.3698, 0.8397, 0.3599], ["O", 0.0651, 0.196, 0.0729], ["O", 0.4224, 0.8397, 0.0864], ["O", 0.2905, 0.0932, 0.6595], ["O", 0.0827, 0.7003, 0.7289], ["Nb", 0.8719, 0.5169, 0.3848], ["O", 0.6011, 0.5417, 0.7771], ["O", 0.0165, 0.2973, 0.5562], ["O", 0.0036, 0.9687, 0.0796], ["O", 0.8047, 0.4539, 0.0142], ["O", 0.0191, 0.5723, 0.408], ["Zr", 0.3206, 0.2753, 0.9074], ["O", 0.4389, 0.3585, 0.272], ["O", 0.4679, 0.6772, 0.8927], ["O", 0.6014, 0.2023, 0.27], ["Nb", 0.9315, 0.0994, 0.0522], ["Nb", 0.7461, 0.5255, 0.641], ["O", 0.0116, 0.7854, 0.5383], ["O", 0.5164, 0.999, 0.9054], ["O", 0.915, 0.3565, 0.3476], ["O", 0.7839, 0.0895, 0.6722], ["O", 0.1293, 0.8184, 0.9877], ["O", 0.767, 0.4173, 0.752], ["O", 0.6323, 0.0776, 0.0768], ["Nb", 0.9193, 0.7493, 0.6948], ["O", 0.2044, 0.4074, 0.272], ["Nb", 0.4762, 0.9167, 0.7334], ["Nb", 0.6826, 0.1166, 0.5495], ["O", 0.2583, 0.3461, 0.0506], ["Nb", 0.9246, 0.0419, 0.7392], ["O", 0.3927, 0.4482, 0.851], ["Nb", 0.0807, 0.6943, 0.9051], ["O", 0.6003, 0.5021, 0.5578], ["O", 0.001, 0.1806, 0.7469], ["O", 0.7555, 0.6898, 0.7004], ["Zr", 0.4393, 0.1956, 0.613], ["O", 0.9102, 0.5934, 0.6304], ["O", 0.7879, 0.643, 0.4162], ["Zr", 0.6908, 0.0702, 0.2701], ["O", 0.7935, 0.16, 0.4219], ["O", 0.6714, 0.2602, 0.9014], ["O", 0.0391, 0.9035, 0.3249], ["O", 0.0718, 0.9703, 0.7486], ["O", 0.6076, 0.2406, 0.5705], ["O", 0.4539, 0.2074, 0.8122], ["O", 0.5962, 0.8392, 0.7515], ["Nb", 0.569, 0.9178, 0.0615], ["O", 0.2425, 0.1127, 0.9103], ["O", 0.4215, 0.8378, 0.5984], ["Nb", 0.3226, 0.8854, 0.2071], ["O", 0.6493, 0.8297, 0.9787], ["O", 0.3853, 0.5574, 0.1092], ["O", 0.3812, 0.5765, 0.373], ["O", 0.0682, 0.2045, 0.3145], ["O", 0.453, 0.2244, 0.0462], ["O", 0.2011, 0.3084, 0.7884], ["O", 0.848, 0.0915, 0.1928], ["O", 0.7934, 0.4353, 0.5138]]}, "run_times": ["r²SCAN and HSE06 on the channel's crystal in our DFT code (4 atoms): 11 s on 16 vCPUs (Intel Xeon).", "melt and quench of the insulator on the channel with PET-MAD, 10 runs (279 atoms): 757 to 2,147 s each on 16 vCPUs (AMD EPYC, Intel Xeon).", "r²SCAN relaxation of the stack in our DFT code, 10 runs (369 atoms): 416 to 906 s each on 16 vCPUs (AMD EPYC, Intel Xeon).", "melt, quench and vibrations of the glass with PET-MAD, on its energy's gradient, 6 runs (102 atoms): 3,390 to 3,576 s each on 4 vCPUs (AMD EPYC).", "r²SCAN relaxation of the glass in our DFT code, 6 runs (102 atoms): 230 to 546 s each on 16 vCPUs (AMD EPYC, Intel Xeon).", "levels of the glass in our DFT code, once with HSE06 and twice with dielectric-dependent PBE0, 6 runs (102 atoms): 256 to 378 s each on 16 vCPUs (AMD EPYC, Intel Xeon)."]}